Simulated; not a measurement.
{"formula": "AgZnInF6", "space_group": "P-31c", "property": "orbital make-up of the electronic states", "method": {"name": "r²SCAN, with Löwdin's projections of the states", "program": "our DFT code", "known_error": "In our tests on 61 crystals, our DFT code and VASP agreed within 0.05 eV on a centre and 1 point on a share nine times in ten, but another choice of orbitals often changes a share by 10 to 60% of itself, and typically moves a centre by 0.1 eV, or by 0.3 for an early metal's d and 0.7 for a metal's p."}, "notes": ["Our DFT code projects the states on free atoms' orbitals, made orthogonal by Löwdin's method, and our own script averages over energy, so counts and shares are approximate.", "A shell's centre is the mean energy of the middle 80% of its filled states, over all its element's atoms, and its marks are the means around their 10% and 90% points. Its count includes its share of the bonds, so a formally empty shell has one too.", "What a shell has below the lowest energy that is counted, as in the 2s bands of N, O and F, is left out, so its count can be short.", "In our tests against measurement (in arXiv:1505.05245 and arXiv:2007.11150), r²SCAN put the d states of Zn and Cd 1.6 to 3.2 eV too high.", "Energies are from the valence-band top, and states are counted down to −12 eV, or −17 for Zn 3d and In 5s. A shell may have gaps between its marks, so its centre is a mean and needn't be a level. Weight in a distant band can pull a mark far out, and the centre too.", "The shares of the highest filled and the lowest empty state are means over any states that are degenerate with them. Those within 0.3 eV can differ, since a flatter band nearby can outweigh that state.", "These states are calculated without spin–orbit coupling, which would split In 5p.", "The remaining notes are on the crystal's structure and ground state.", "r²SCAN puts Cu's and Ag's filled d levels too high, so such a compound's gap is typically 1 to 2 eV too narrow, and can close."], "caution": "Some of these results are doubtful; see the notes after them.", "structure": {"cell": {"a": 5.514, "c": 9.975}, "sites": [["Ag", "2b", 0, 0, 0], ["Zn", "2c", "1/3", "2/3", 0.25], ["In", "2d", "2/3", "1/3", 0.25], ["F", "12i", 0.0069, 0.3722, 0.1404]], "relaxed_in": "r²SCAN", "starting_structure": "a calculated one from the Alexandria database"}, "values": {"filled_shells": {"Ag 4d": {"electrons_per_atom": 10.0, "centre_eV": -0.58, "lower_mark_eV": -1.7, "upper_mark_eV": -0.1}, "Zn 3d": {"electrons_per_atom": 10.0, "centre_eV": -4.55, "lower_mark_eV": -6.0, "upper_mark_eV": -2.4}, "In 5s": {"electrons_per_atom": 0.4, "centre_eV": -6.64, "lower_mark_eV": -6.8, "upper_mark_eV": -5.0}, "In 5p": {"electrons_per_atom": 0.5, "centre_eV": -5.08, "lower_mark_eV": -6.0, "upper_mark_eV": -3.2}, "F 2p": {"electrons_per_atom": 5.6, "centre_eV": -4.2, "lower_mark_eV": -6.0, "upper_mark_eV": -2.8}}, "shares_within_0.3_eV_of_the_valence_band_top_percent": {"Ag 4d": 85, "F 2p": 13, "Zn 3d": 1, "the rest": 1}, "shares_within_0.3_eV_of_the_conduction_band_bottom_percent": {"In 5s": 25, "F 2p": 6, "In 5p": 1, "the rest": 68}, "shares_of_the_highest_filled_state_percent": {"Ag 4d": 82, "F 2p": 17, "Zn 3d": 1, "the rest": 1}, "shares_of_the_lowest_empty_state_percent": {"In 5s": 25, "F 2p": 4, "the rest": 71}}, "ground_state": {"method": "r²SCAN", "program": "our DFT code", "energy_above_hull_meV_per_atom": 37, "magnetic_order": "none"}, "notes_on_the_results": {"notes": ["The rest of the states lies in shells that aren't named, such as most elements' outer s, or in no orbital, as between the atoms. At the conduction-band bottom it is so large that the named shells are a poor description. Most metals' empty p shells aren't projected on, so their neighbours' counts and shares take in part of that weight."]}, "run_times": {"this_property": ["Our DFT code, r²SCAN single point with density of states (18 atoms, 108 k-points, 864-point k-mesh for the density of states): 18 s on 16 vCPUs (AMD EPYC)."]}}